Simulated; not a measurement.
{"formula": "LiBaCeBr6", "space_group": "P-31c", "property": "a calculation that gave no result", "of": {"calculation": "magnetocrystalline anisotropy", "settings": {"functional": "r2SCAN", "self-consistent": false}}, "method": {"name": "magnetocrystalline anisotropy, for the crystal as relaxed in r²SCAN+U (U = 1 eV on Ce)", "program": "dft"}, "notes": ["The remaining notes are on the crystal's structure and ground state.", "In our tests on UO₂, CeO₂ and CeF₃, the gap in r²SCAN+U was about 1 to 3 eV too narrow (against the measured gaps in Chen and Kaltsoyannis, J. Phys. Chem. C 126, 11426, 2022; Lukens et al., Chemical Science, 2023; and Itoh et al., Journal of Luminescence, 2009).", "r²SCAN+U can choose the wrong magnetic order, or give one to a crystal that really has none."], "caution": "The crystal's structure or ground state is in some doubt; see the notes after the results.", "structure": {"cell": {"a": 7.309, "c": 14.013}, "sites": [["Li", "2c", "1/3", "2/3", 0.25], ["Ba", "2b", 0, 0, 0], ["Ce", "2d", "2/3", "1/3", 0.25], ["Br", "12i", 0.0146, 0.3682, 0.1339]], "relaxed_in": "r²SCAN+U (U = 1 eV on Ce)", "starting_structure": "a calculated one from the Alexandria database"}, "ground_state": {"method": "r²SCAN+U", "program": "dft", "energy_above_hull_meV_per_atom": 45, "magnetic_order": "ferromagnetic", "kind_of_order_is_decided_in_this_method": false}, "notes_on_the_results": {"notes": ["The anisotropy is not settled, since r²SCAN loses the gap that the crystal has in its ground state; and since the spins' response to spin–orbit coupling could not be solved in second variation. The finest k-mesh has 75 points, with a smearing of 0.1 eV.", "The remaining notes are on the crystal's structure and ground state.", "The magnetic order is undecided, since the lowest states are too close to rank with confidence. The spins lie 7.3 Å or more apart and hardly couple, so they would be paramagnetic at all but the lowest temperatures."]}, "run_times": {"this_calculation": ["r²SCAN single point with force-theorem magnetic anisotropy, stopped by an error (18 atoms, 32 k-points, spin-polarised): 83 s on 16 vCPUs (Intel Xeon).", "r²SCAN single point (18 atoms, 32 k-points, spin-polarised): 93 s on 4 vCPUs (Intel Xeon).", "r²SCAN single point (18 atoms, 75 k-points, spin-polarised): 38 s on 16 vCPUs (Intel Xeon).", "pymatgen, Ewald sums of magnetic dipoles: 1 s on 4 vCPUs (AMD EPYC).", "Together these used 39 vCPU-minutes."]}}